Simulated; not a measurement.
{"formula": "Sr2GaSbO6", "space_group": "Fm-3m", "property": "phonon spectrum", "method": {"name": "harmonic phonons by finite displacements in r²SCAN", "program": "Our DFT code for the forces and phonopy 4.13 for the interpolation, with our own scripts for the force constants and sums", "known_error": "In our tests of r²SCAN, 11 of 136 crystals with a measured structure had an imaginary mode, and in 7 crystals whose lowest mode was at 20i to 73i cm⁻¹, VASP's lay within 9 cm⁻¹ of it."}, "notes": ["The force constants are from frozen waves at 6 distinct wavevectors, on a superlattice that is at least 15 Å across.", "The LO–TO splitting is from Born charges and ε∞ found by perturbation theory in our DFT code with r²SCAN.", "The zone's boundary is listed only where a wave doubles the cell.", "The dispersion's lines are in the reciprocal axes of the conventional cell, and run from Γ up to the wave that doubles the primitive cell. A point with * is interpolated, which is least sure for the lowest branches, and can make a real mode imaginary. At ζ = 0 the longitudinal modes have their shift for that direction.", "A negative frequency is an imaginary one.", "The values leave out spin–orbit coupling.", "The remaining notes are on the crystal's structure and ground state.", "A real form can lie above another if it is made at high pressure or temperature. DFT can also misrank two forms, as r²SCAN puts rutile above anatase, and hcp Co above bcc.", "The gap in r²SCAN is typically 20 to 30% too narrow, by our tests."], "caution": "Some of these results are doubtful; see the notes after them.", "values": {"has_imaginary_modes": true, "most_imaginary_frequency_cm-1": -121, "most_imaginary_at": "Γ", "highest_frequency_cm-1": 816, "optical_frequencies_at_gamma_cm-1": [-121, -121, -121, 132, 132, 132, 134, 134, 134, 239, 239, 239, 247, 247, 247, 325, 325, 325, 395, 395, 395, 520, 520, 676, 676, 676, 816], "frequencies_at_zone_boundary_cm-1": {"X": [-93, 105, 107, 107, 113, 113, 142, 142, 175, 183, 232, 232, 235, 256, 256, 267, 267, 270, 301, 301, 370, 370, 429, 446, 524, 679, 679, 684, 747, 795], "L": [94, 94, 111, 111, 122, 123, 136, 140, 140, 145, 145, 171, 225, 246, 247, 247, 280, 280, 345, 345, 348, 348, 428, 433, 615, 615, 621, 621, 791, 816]}, "dispersion_cm-1": {"(ζ, 0, 0)": {"ζ = 0": [-121, -121, -121, 0, 0, 0, 132, 132, 132, 134, 134, 167, 239, 239, 239, 247, 247, 307, 325, 325, 395, 395, 395, 427, 520, 520, 676, 676, 778, 816], "ζ = 1/2": [-108, 78, 78, 117, 117, 119, 125, 125, 127, 139, 139, 200, 250, 250, 252, 253, 253, 256, 322, 322, 383, 383, 412, 435, 522, 603, 677, 677, 763, 812], "ζ = 1": [-93, 105, 107, 107, 113, 113, 142, 142, 175, 183, 232, 232, 235, 256, 256, 267, 267, 270, 301, 301, 370, 370, 429, 446, 524, 679, 679, 684, 747, 795]}, "(ζ, ζ, 0)": {"ζ = 0": [-121, -121, -121, 0, 0, 0, 132, 132, 132, 134, 134, 167, 239, 239, 239, 247, 247, 307, 325, 325, 395, 395, 395, 427, 520, 520, 676, 676, 778, 816], "ζ = 1/2": [89, 97, 105, 111, 121, 123, 137, 139, 139, 144, 153, 195, 213, 251, 252, 255, 263, 305, 319, 322, 360, 365, 426, 436, 577, 615, 621, 679, 781, 810], "ζ = 1": [-93, 105, 107, 107, 113, 113, 142, 142, 175, 183, 232, 232, 235, 256, 256, 267, 267, 270, 301, 301, 370, 370, 429, 446, 524, 679, 679, 684, 747, 795]}, "(ζ, ζ, ζ)": {"ζ = 0": [-121, -121, -121, 0, 0, 0, 132, 132, 132, 134, 134, 167, 239, 239, 239, 247, 247, 307, 325, 325, 395, 395, 395, 427, 520, 520, 676, 676, 778, 816], "ζ = 1/4*": [-54, 29, 29, 66, 66, 117, 124, 126, 126, 144, 144, 164, 219, 244, 244, 269, 269, 291, 317, 317, 383, 383, 409, 433, 556, 556, 662, 662, 786, 816], "ζ = 1/2": [94, 94, 111, 111, 122, 123, 136, 140, 140, 145, 145, 171, 225, 246, 247, 247, 280, 280, 345, 345, 348, 348, 428, 433, 615, 615, 621, 621, 791, 816]}}, "density_of_states": {"bin_width_cm-1": 50, "percent_of_modes": [1, 5, 22, 9, 10, 11, 9, 6, 7, 0, 1, 3, 4, 5, 0, 4, 3], "percent_imaginary": 1.7}, "mean_frequency_cm-1": null, "zero_point_energy_meV_per_atom": null, "vibrational_entropy_J_per_K_mol_atoms": null, "isochoric_heat_capacity_J_per_K_mol_atoms": null}, "structure": {"cell": {"a": 7.875}, "sites": [["Sr", "8c", 0.25, 0.25, 0.25], ["Ga", "4a", 0, 0, 0], ["Sb", "4b", 0.5, 0.5, 0.5], ["O", "24e", 0.2501, 0, 0]], "relaxed_in": "r²SCAN", "starting_structure": "a calculated one from the Materials Project"}, "ground_state": {"method": "r²SCAN", "program": "our DFT code", "energy_above_hull_meV_per_atom": 6, "magnetic_order": "none"}, "notes_on_the_results": {"notes": ["There are imaginary modes at 3 of the 6 wavevectors that were calculated. The lowest calculated mode is 121i cm⁻¹ at Γ. It has 100% of its kinetic energy on O. O moves furthest. So the crystal would distort at 0 K, unless zero-point motion prevents it. Heat can make such a structure stable, which harmonic phonons can't show.", "The optical frequencies at Γ are without the shift of the longitudinal modes, which takes none above the highest.", "The sums over the modes don't count as values, since they need every mode to be real. With every imaginary mode, which is 1.7% of all, taken as a real one of the same size, the sums over the zone give a mean frequency of 313 cm⁻¹, a zero-point energy of 58.3 meV per atom, and at 298 K an entropy of 23.3 and a heat capacity of 20.1 J/(K·mol of atoms). The lowest gap in the spectrum runs from 446 to 520 cm⁻¹.", "The remaining notes are on the crystal's structure and ground state.", "The crystal lies 6 meV per atom above another structure of this formula, one from the Materials Project in space group I4/m."]}, "run_times": {"this_property": ["Our DFT code, r²SCAN single point, 5 runs (10 atoms, 256 k-points): 10 to 36 s each on 4 vCPUs (AMD EPYC), summing to 2.6 min.", "Our DFT code, r²SCAN single point, 20 runs: from 14 s (20 atoms, 128 k-points) to 47 s (40 atoms, 64 k-points) on 16 vCPUs (AMD EPYC), summing to 10 min.", "Our DFT code, r²SCAN DFPT permittivity and Born charges with their ground state (10 atoms, 5×5×5 k-mesh, further k-points of its own for the field's response): 34 s on 4 vCPUs (AMD EPYC).", "phonopy, phonon spectrum and thermal properties from given force constants (10 atoms): 3 s on 4 vCPUs (AMD EPYC).", "phonopy, phonon density of states from given force constants (10 atoms): 3 s on 4 vCPUs (AMD EPYC).", "phonopy, phonon dispersion from given force constants (10 atoms): 2 s on 4 vCPUs (AMD EPYC).", "Together these used 2.9 vCPU-hours."]}}